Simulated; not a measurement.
{"material": "amorphous Sb₃₆Ge₁₉Te₂₈S₁₇", "nominal_atomic_percent": {"Ge": 19.0, "S": 17.0, "Sb": 36.0, "Te": 28.0}, "how_its_cells_were_made": "A learned potential (a NEP) cooled 6 melts of about 100 atoms (starting temperature 1200 K) at 0.7 K/ps, under 0.3 GPa, and another, PET-MAD, annealed them. VASP, in r²SCAN+rVV10 without spin, then relaxed each glass's atoms and volume at 0 K. The melts were cooled under a load, which was chosen to bring six trial glasses near their measured densities. So fast a quench leaves more disorder than a real glass has, and the composition may really crystallise or unmix.", "cell": "Number 5 of 6. One cell's values scatter about the glass's.", "atoms_in_the_cell": {"Ge": 19, "S": 17, "Sb": 36, "Te": 28}, "structure": {"method": "A learned potential's quench, last relaxed in r²SCAN+rVV10 by our DFT code.", "cubic_cell_side_angstrom": 14.623, "positions_angstrom": {"Ge": [[4.31, 6.26, 1.69], [5.78, 4.11, 13.22], [1.99, 10.81, 5.02], [7.78, 11.17, 8.9], [0.76, 8.5, 5.2], [4.21, 10.57, 2.08], [13.36, 12.39, 4.69], [1.45, 2.62, 5.32], [1.39, 1.11, 8.42], [3.47, 7.06, 14.15], [13.28, 3.84, 13.17], [13.07, 7.57, 12.4], [10.24, 10.16, 13.8], [12.44, 4.58, 3.34], [8.49, 4.4, 10.62], [10.11, 8.54, 10.71], [3.52, 14.26, 5.59], [13.3, 0.75, 11.12], [0.77, 4.25, 1.49]], "S": [[2.38, 9.07, 2.37], [2.04, 2.79, 0.41], [0.8, 7.48, 11.94], [3.31, 3.63, 3.97], [7.16, 10.08, 10.75], [3.05, 1.77, 6.89], [12.45, 8.69, 10.48], [13.9, 9.19, 6.89], [11.69, 10.82, 4.73], [0.32, 11.46, 3.46], [12.34, 5.21, 11.61], [10.36, 11.32, 11.89], [10.05, 8.06, 13.15], [3.99, 11.59, 4.22], [14.13, 5.39, 0.0], [3.66, 1.76, 10.79], [13.94, 3.0, 2.71]], "Sb": [[13.7, 12.9, 7.32], [3.98, 8.83, 10.19], [8.27, 4.43, 5.64], [2.26, 10.85, 13.35], [9.65, 9.65, 7.73], [14.15, 11.84, 12.94], [11.59, 7.11, 5.71], [6.46, 3.68, 9.04], [2.22, 5.73, 3.25], [7.45, 7.91, 0.63], [6.22, 11.76, 12.33], [14.56, 7.49, 8.52], [9.59, 2.21, 11.67], [3.7, 1.87, 2.14], [2.47, 12.52, 1.03], [7.05, 1.71, 12.94], [6.5, 7.43, 7.45], [10.65, 12.08, 6.63], [10.24, 1.02, 5.17], [8.84, 13.29, 12.16], [11.15, 2.42, 14.12], [0.58, 2.37, 12.04], [11.95, 14.44, 13.2], [6.43, 13.37, 2.3], [7.77, 9.26, 5.59], [10.27, 12.24, 2.54], [4.11, 9.04, 7.31], [2.83, 14.39, 12.0], [11.83, 1.59, 9.02], [13.7, 1.1, 6.83], [8.51, 2.63, 3.31], [6.0, 1.11, 10.28], [1.15, 9.33, 10.36], [12.68, 4.46, 9.15], [3.23, 4.93, 12.53], [1.3, 8.53, 0.15]], "Te": [[3.94, 5.99, 10.02], [5.33, 8.74, 13.51], [0.41, 13.39, 10.57], [4.35, 12.65, 10.34], [12.17, 14.33, 3.19], [8.06, 10.71, 0.55], [14.5, 14.08, 14.59], [12.17, 10.75, 0.84], [8.85, 14.3, 1.0], [5.88, 4.18, 1.28], [5.91, 0.83, 4.12], [8.48, 13.36, 5.22], [1.9, 12.46, 7.21], [8.85, 13.54, 9.34], [13.41, 7.03, 3.5], [9.92, 6.0, 9.15], [7.78, 2.02, 7.16], [1.61, 0.35, 3.71], [0.88, 3.67, 9.56], [5.84, 11.5, 7.23], [11.82, 4.18, 5.86], [4.72, 14.04, 0.02], [10.25, 4.57, 1.98], [5.82, 8.01, 2.94], [5.58, 5.4, 5.77], [9.28, 7.28, 4.12], [2.08, 6.64, 6.77], [7.45, 5.94, 12.42]]}}, "density": {"method": "The volume that VASP's r²SCAN+rVV10 gave after the learned potential's quench.", "known_error": "It was about 4% under the measured density in 32 chalcogenide glasses and films.", "g_per_cm3": 5.25}, "thermal_conductivity": {"method": "Calculated by the harmonic theory of Allen and Feldman, in r²SCAN+rVV10 without spin, by our plane-wave PAW DFT code. That relaxed the cell's atoms again at its volume, to 0.003 eV/Å, and found its force constants by perturbation theory, at 300 eV and Γ. They were interpolated to 4×4×4 wavevectors. The long-ranged forces of the Born charges are left out in this cell, where the filled and empty levels at that k-point, which may be a defect's, lie within 0.5 eV, and the levels there are smeared by 0.05 eV. A mode's diffusivity sums its couplings to the others by the heat flux, and we gave that sum's delta function a Gaussian's standard deviation of 0.36 meV, which is four spacings of the lower half of the modes. The modes have Bose–Einstein statistics, and the structure is frozen at every temperature. Anharmonicity, the long free paths of sound waves, any electrons' heat and a film's interfaces are left out.", "known_error": "It usually reads low, and it failed its check on changes. For about 35 chalcogenide glasses and films at room temperature, it gave a median of about 0.75 of the measured value, and 0.6 to 1.15 for eight in ten. Most bulk selenides read about 0.7, as did Ge₂Sb₂Te₅, the best-measured film, while one laboratory's films and two Te-rich glasses mostly read high. It followed the changes among bulk Ge–Ga–Se glasses, but among like tellurides it did worse than assuming none. Other temperatures are unchecked, and many such glasses soften or crystallise below 600 K.", "at_300_k_w_per_m_k": 0.147, "along_x_y_and_z_at_300_k_w_per_m_k": [0.16, 0.14, 0.14], "by_temperature_w_per_m_k": {"100 K": 0.136, "150 K": 0.142, "200 K": 0.145, "250 K": 0.146, "300 K": 0.147, "400 K": 0.147, "500 K": 0.148, "600 K": 0.148}}, "run_times": ["r²SCAN+rVV10 relaxation, perturbation theory and Allen–Feldman sums in our DFT code (100 atoms): 1,013 s on 16 vCPUs (AMD EPYC)."]}